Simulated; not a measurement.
{"formula": "Mn(BF4)2", "space_group": "Pnma", "property": "electronic permittivity and Born charges", "method": {"name": "HSE06 perturbation theory, with the ions held, on the structure from r²SCAN+U (U = 1.7 eV on Mn), in its magnetic order", "program": "dft", "known_error": "In our tests of HSE06 on 15 magnetic insulators, beside four in which it gave no value or didn't finish, the electronic permittivity was typically 6% from the measured one, and no crystal's mean error was much over 10%, except in two compounds of Eu, whose values were 20 and 51% too high."}, "notes": ["The indices and the reflectance, at normal incidence, hold well below the gap and above the vibrations, and the polarisability is by Clausius and Mossotti's relation. A single permittivity is a mean over directions, and the single index and the reflectance follow from the mean electronic permittivity. The principal indices are listed lowest first, and the birefringence is their spread.", "Tensors have x along a and y in the plane of a and b, and a Born tensor is that of the atom at its site's listed position, with a row for each direction of the field. An element's sites are numbered in the structure's order.", "The structure's stability wasn't tested in HSE06.", "The remaining notes are on the crystal's structure and ground state.", "In our tests on five chlorides and bromides, the gap in r²SCAN with a U was up to 1.5 eV too narrow. We have tested no fluoride, whose gap may be several eV too narrow.", "r²SCAN+U can choose the wrong magnetic order, or give one to a crystal that really has none."], "caution": "The crystal's structure or ground state is in some doubt; see the notes after the results.", "structure": {"cell": {"a": 8.531, "b": 5.458, "c": 10.835}, "sites": [["Mn", "4c", 0.2464, 0.25, 0.1078], ["B", "4c", 0.1495, 0.25, 0.4097], ["B", "4c", 0.5002, 0.25, 0.6563], ["F", "4c", 0.0648, 0.25, 0.9634], ["F", "4c", 0.1118, 0.25, 0.7542], ["F", "4c", 0.2616, 0.25, 0.3154], ["F", "4c", 0.4977, 0.25, 0.1407], ["F", "8d", 0.0971, 0.5409, 0.1672], ["F", "8d", 0.1682, 0.0398, 0.4824]], "relaxed_in": "r²SCAN+U (U = 1.7 eV on Mn)", "starting_structure": "a measured one from the Crystallography Open Database"}, "values": {"electronic_permittivity": 1.91, "refractive_index": 1.38, "principal_refractive_indices": [1.381, 1.384, 1.384], "birefringence": 0.002, "reflectance_below_the_gap": 0.026, "electronic_polarisability_Å3_per_formula_unit": 7.02, "electronic_permittivity_tensor": [[1.91, 0, 0], [0, 1.91, 0], [0, 0, 1.91]], "born_charges_e": [{"site": "Mn", "mean": 2.51, "tensor": [[2.53, 0, -0.07], [0, 2.51, 0], [0.01, 0, 2.49]]}, {"site": "B1", "mean": 2.5, "tensor": [[2.45, 0, 0.2], [0, 2.51, 0], [-0.14, 0, 2.53]]}, {"site": "B2", "mean": 2.46, "tensor": [[2.46, 0, -0.13], [0, 2.55, 0], [0.07, 0, 2.37]]}, {"site": "F1", "mean": -0.93, "tensor": [[-0.87, 0, -0.53], [0, -0.58, 0], [-0.44, 0, -1.35]]}, {"site": "F2", "mean": -0.83, "tensor": [[-0.92, 0, 0.35], [0, -0.63, 0], [0.38, 0, -0.94]]}, {"site": "F3", "mean": -0.93, "tensor": [[-0.86, 0, 0.32], [0, -0.55, 0], [0.42, 0, -1.36]]}, {"site": "F4", "mean": -0.95, "tensor": [[-1.64, 0, 0.25], [0, -0.55, 0], [0.17, 0, -0.67]]}, {"site": "F5", "mean": -0.97, "tensor": [[-0.96, 0.55, 0.01], [0.59, -1.34, -0.02], [0.03, -0.02, -0.6]]}, {"site": "F6", "mean": -0.95, "tensor": [[-0.62, 0.2, -0.17], [0.15, -1.29, 0.55], [-0.1, 0.54, -0.94]]}]}, "ground_state": {"method": "r²SCAN+U", "program": "dft", "energy_above_hull_meV_per_atom": 0, "magnetic_order": "antiferromagnetic", "kind_of_order_is_decided_in_this_method": false}, "notes_on_the_results": {"notes": ["The remaining notes are on the crystal's structure and ground state.", "The magnetic order is undecided, since the lowest states are too close to rank with confidence.", "The gap depends on the order: in r²SCAN+U and on the same k-points, another state, with a net moment of 2.5 μB per formula unit, has a gap that is 0.05 eV narrower."]}, "run_times": {"this_property": ["HSE06 single point (44 atoms, 8 k-points, spin-polarised): 2.0 min on 16 vCPUs (AMD EPYC).", "HSE06 DFPT permittivity and Born charges with their ground state (44 atoms, 8 k-points, spin-polarised): 19 min on 32 vCPUs (AMD EPYC).", "Together these used 11 vCPU-hours."]}}